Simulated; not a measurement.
{"formula": "BaCrP2O7", "space_group": "P-1", "property": "effective masses", "method": {"name": "r²SCAN+U without spin–orbit coupling or phonons, as the bare bands' conductivity masses, averaged over each edge's carriers at 300 K", "program": "The DFT code and BoltzTraP2 26.3.1"}, "notes": ["A carrier's mass is the harmonic mean over directions.", "The distance to the next band is the least at one k-point, among the states within 0.1 eV of the edge.", "The moments are held in their order, which a real crystal may have lost at 300 K. Another order, even of nearly the same energy, can halve or double a heavy mass.", "Values are capped at 50 mₑ. A heavier mass is only rough, and the interpolation's noise can make it far too light.", "These masses can depend strongly on the U, and with the same U two codes differed by a quarter in one of our tests. Real carriers in such a crystal may hop as small polarons, which are left out.", "The remaining notes are on the crystal's structure and ground state.", "In our tests on oxides, the gap in r²SCAN with a U missed measured ones by 0.5 eV on average, and was about as often too wide as too narrow.", "r²SCAN+U can choose the wrong magnetic order, or give one to a crystal that really has none."], "caution": "Some of these results are doubtful; see the notes after them.", "structure": {"cell": {"a": 5.367, "b": 7.341, "c": 7.6, "alpha": 76.59, "beta": 90.27, "gamma": 86.14}, "sites": [["Ba", "2i", 0.2226, 0.229, 0.4273], ["Cr", "2i", 0.2052, 0.3509, 0.8998], ["P", "2i", 0.2762, 0.8232, 0.9022], ["P", "2i", 0.2865, 0.7352, 0.2897], ["O", "2i", 0.0643, 0.6117, 0.3006], ["O", "2i", 0.0679, 0.6869, 0.907], ["O", "2i", 0.2345, -0.0002, 0.7591], ["O", "2i", 0.2645, 0.8818, 0.0956], ["O", "2i", 0.2749, 0.8469, 0.4333], ["O", "2i", 0.4675, 0.2806, 0.1014], ["O", "2i", 0.4665, 0.3833, 0.7031]], "relaxed_in": "r²SCAN+U (U = 1 eV on Cr)", "starting_structure": "a measured one from the Crystallography Open Database"}, "values": {"electron_mass_mₑ": 35, "electron_masses_by_direction_mₑ": {"at 3° from a": 15, "at 7° from b": "over 50", "at 2° from the normal to the ab plane": "over 50"}, "electron_density_of_states_mass_mₑ": 15, "effective_density_of_conduction_states_at_300_K_per_cm3": 1.5e+21, "distance_to_the_next_conduction_band_of_its_spin_eV": 0.01, "hole_mass_mₑ": 25, "hole_masses_by_direction_mₑ": {"along b": 8.8, "normal to the bc plane": "over 50", "normal to the ab plane": "over 50"}, "hole_density_of_states_mass_mₑ": 14, "effective_density_of_valence_states_at_300_K_per_cm3": 1.3e+21, "distance_to_the_next_valence_band_of_its_spin_eV": 0.0}, "ground_state": {"method": "r²SCAN+U", "program": "dft", "energy_above_hull_meV_per_atom": 1, "magnetic_order": "antiferromagnetic"}, "notes_on_the_results": {"notes": ["Electrons: 15.3 mₑ at 3° from a, 66 at 7° from b and 240 at 2° from the normal to the ab plane, with a harmonic mean of 35.4. Their density-of-states mass, with all bands and valleys, is 15.3 mₑ. At the edge's own wavevector, the next band of its spin lies 0.04 eV higher. Among the states within 0.1 eV of the edge, that vertical distance falls to about 0.01 eV.", "Holes: 8.78 mₑ along b, 340 normal to the bc plane and 610 normal to the ab plane, with a harmonic mean of 25.3. Their density-of-states mass, with all bands and valleys, is 13.6 mₑ. At the edge's own wavevector, the next band of its spin lies 0.09 eV lower. Among the states within 0.1 eV of the edge, that vertical distance falls to zero.", "The magnetic cell is twice as large as the crystal's primitive cell. That folds the bands, so the next band can be the same one, brought from another wavevector."], "on_the_method": {"known_error": "We have no test on magnets or on bands as narrow as its electrons' and holes', whose masses depend strongly on the functional and the U, and whose real carriers often hop as small polarons."}}, "run_times": {"this_property": ["r²SCAN+U single point with band energies, 4 runs (44 atoms, 72 k-points, spin-polarised): from 91 s (bands at 51 k-points) to 6.8 min (bands at 320 k-points) on 16 vCPUs, summing to 16 min.", "BoltzTraP2, band interpolation and Boltzmann transport (44 atoms, 8 bands, 220 irreducible k-points): 3 s on 4 vCPUs (AMD EPYC).", "Together these used 4.2 vCPU-hours."]}}